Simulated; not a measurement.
{"material": "amorphous As₁₀Se₉₀", "family": "selector and phase-change alloys", "design": {"base": "Se", "second": "As", "second_percent": 10, "third": null, "third_percent": 0, "fourth": null, "fourth_percent": 0}, "nominal_atomic_percent": {"As": 10.0, "Se": 90.0}, "method": "One cell of this glass, which learned potentials quenched from the melt and DFT then relaxed. One cell's values scatter about the glass's. The melts were cooled under a load, which was chosen to bring six trial glasses near their measured densities. So fast a quench leaves more disorder than a real glass has, and the composition may really crystallise or unmix. VASP then calculated the cells in r²SCAN+rVV10 at one k-point, without spin. A cell counts as relaxed if no force is over 0.15 eV/Å. A learned potential proposes how the ions follow a strain or a field, and directions in which it slides are pinned. That can leave one cell's modulus a fifth too high. The moduli are Voigt's averages, an upper bound. Neighbours are counted within 0.4 Å of the sum of their covalent radii but not across four-membered rings, and their means are over the atoms. The mean bond length averages each kind of bond's median. The formation energy is from the elements' crystals and molecules, whose runs had their own cutoff and k-meshes, with no correction. The electrons' responses are plain r²SCAN's. The spectrum is of independent electrons on a finer mesh, with the empty bands raised by HSE06's shift. Tauc's line is fitted where α is 100,000 to 400,000 per cm. The index is at 1550 nm, from that spectrum alone. The index leaves out the defects' absorption, below the Tauc gap or under 0.25 eV in r²SCAN. A nearly gapless cell's index can be a fifth from the others'.", "check_against_measurements": {"summary": "Against measurements on chalcogenide films and glasses, this method's mean error, and its root-mean-square error in a change, were: density 3% low and 4% (32 cases, and 1 with no value); Young's modulus 14% low and 20% (32 cases); index 7% high and 11% (18 cases); dielectric constant κ 4% high and 24% (8 cases, and 2 with no value); Tauc gap 22% low and 29% (27 cases). Over amorphous materials of all sorts, they were 1% high and 2% for 50 bond lengths, and 1% high and 13% for 53 coordination numbers. Between like materials the Tauc gap did no better than predicting no change. There were too few cases to judge dielectric constant κ. No formation energy or thermal conductivity was compared.", "properties": {"density": {"bar": "met", "least_change_taken_as_resolved": "10%"}, "Young's modulus": {"bar": "missed, with an error in a change of 20%, against a bar of 13% and 44% for predicting no change", "least_change_taken_as_resolved": "22%"}, "refractive index": {"bar": "missed, with an error in a change of 11%, against a bar of 3.5% and 22% for predicting no change", "least_change_taken_as_resolved": "13%"}, "mean bond length": {"bar": "missed, with an error in a change of 2.7% among films, against a bar of 2% and 22% for predicting no change", "least_change_taken_as_resolved": "4%"}, "mean coordination number": {"bar": "missed, with an error in a change of 13% (15% among films), against a bar of 10% and 69% for predicting no change", "least_change_taken_as_resolved": "17%"}}, "failed": {"Tauc gap, between like materials": "an error in a change of 29%, against a bar of 9% and 24% for predicting no change"}}, "atoms_in_the_cell": {"As": 10, "Se": 90}, "density_g_per_cm3": 4.229, "youngs_modulus_gpa": 11.909, "mean_coordination": 2.1, "mean_bond_length_angstrom": 2.375, "formation_energy_ev_per_atom": 0.065, "static_dielectric_constant": 8.67, "refractive_index": 2.673, "tauc_gap_ev": 1.602, "bulk_modulus_gpa": 10.901, "shear_modulus_gpa": 4.518, "electronic_dielectric_constant": 7.132, "hse06_gap_between_levels_at_gamma_ev": 1.811, "failures": [], "structure_from_the_learned_potential": {"cubic_cell_side_angstrom": 14.485, "positions_angstrom": {"As": [[14.348, 8.747, 3.136], [4.585, 7.635, 14.246], [9.025, 7.079, 13.148], [14.068, 4.67, 8.133], [9.688, 4.459, 0.578], [1.174, 10.963, 10.278], [5.079, 0.562, 0.126], [2.478, 11.18, 3.402], [14.241, 1.977, 14.337], [3.11, 5.043, 1.116]], "Se": [[13.061, 6.592, 6.976], [13.369, 12.889, 1.851], [8.0, 10.05, 6.094], [5.07, 10.946, 0.771], [11.086, 8.094, 9.509], [9.386, 2.158, 4.252], [10.237, 0.184, 0.857], [14.028, 1.927, 5.561], [4.603, 11.312, 7.083], [2.575, 6.385, 5.788], [0.247, 10.876, 4.214], [11.348, 9.572, 7.709], [3.257, 1.584, 1.306], [4.442, 9.498, 5.657], [1.654, 7.508, 9.314], [9.72, 10.627, 1.338], [4.051, 3.66, 4.101], [12.042, 8.531, 3.791], [12.703, 2.847, 7.329], [4.461, 14.215, 4.14], [2.664, 12.918, 5.043], [4.355, 6.91, 2.021], [7.524, 3.475, 4.401], [6.424, 9.171, 14.427], [5.591, 5.246, 7.299], [11.896, 0.093, 2.469], [3.245, 14.222, 8.595], [13.647, 0.217, 12.777], [5.6, 14.251, 8.74], [1.432, 8.515, 14.476], [6.397, 10.621, 8.534], [3.223, 5.396, 7.826], [3.902, 1.731, 5.351], [7.306, 7.736, 10.321], [12.505, 4.92, 9.949], [14.12, 3.801, 12.697], [6.005, 3.047, 7.953], [9.585, 4.786, 12.684], [4.017, 11.537, 12.354], [7.665, 13.263, 1.821], [7.074, 7.009, 4.476], [9.465, 2.977, 9.277], [12.808, 2.818, 10.985], [2.404, 1.916, 8.28], [2.238, 8.64, 6.159], [10.871, 1.787, 13.638], [12.019, 5.091, 0.787], [11.331, 7.798, 12.942], [9.142, 0.924, 12.192], [5.86, 5.847, 13.148], [1.963, 4.313, 3.092], [9.859, 13.195, 5.337], [13.893, 9.306, 0.852], [0.575, 11.503, 12.539], [9.523, 0.784, 6.262], [10.508, 11.513, 8.711], [7.264, 3.336, 9.923], [2.192, 12.405, 1.309], [5.786, 2.384, 13.226], [13.375, 13.93, 9.275], [7.66, 12.222, 5.408], [0.091, 13.173, 7.414], [11.058, 11.448, 14.052], [6.587, 0.874, 1.986], [13.583, 5.837, 4.84], [6.361, 4.164, 0.227], [8.612, 8.693, 4.086], [5.896, 8.284, 8.566], [13.366, 14.189, 5.66], [1.141, 6.161, 0.145], [6.216, 12.173, 11.879], [3.293, 4.409, 10.961], [3.358, 9.988, 10.682], [6.088, 14.361, 11.048], [12.456, 3.616, 2.535], [2.038, 6.281, 11.4], [11.555, 4.642, 4.401], [9.189, 6.7, 9.316], [11.107, 10.658, 3.248], [14.453, 8.863, 10.289], [1.312, 13.738, 12.453], [6.192, 11.623, 2.734], [2.069, 2.416, 13.89], [9.954, 0.754, 10.05], [8.203, 5.352, 5.738], [8.735, 6.67, 1.017], [0.871, 14.248, 1.863], [1.656, 2.733, 10.324], [10.625, 9.947, 12.324], [12.247, 12.082, 10.191]]}}, "structure_relaxed_by_dft": {"cubic_cell_side_angstrom": 14.558, "positions_angstrom": {"As": [[14.096, 8.673, 3.084], [4.554, 7.551, 14.328], [9.169, 7.286, 13.42], [14.039, 4.71, 8.315], [9.647, 4.443, 0.609], [1.086, 10.901, 10.42], [5.011, 0.515, 0.121], [2.233, 11.1, 3.218], [14.28, 1.942, 14.43], [3.145, 4.913, 1.201]], "Se": [[13.421, 6.778, 7.141], [13.08, 13.054, 2.204], [8.024, 10.007, 5.979], [4.985, 10.973, 0.734], [11.216, 8.146, 9.415], [9.903, 2.225, 4.761], [10.018, 0.67, 0.748], [13.93, 2.267, 5.589], [4.574, 11.147, 7.101], [2.808, 6.284, 5.779], [0.004, 10.83, 4.106], [11.386, 9.826, 7.78], [3.246, 1.532, 1.382], [4.622, 9.513, 5.405], [1.72, 7.541, 9.41], [9.75, 10.799, 1.053], [3.904, 3.464, 4.356], [11.722, 8.617, 3.535], [12.538, 3.145, 7.306], [4.327, 14.033, 4.12], [2.538, 12.715, 4.983], [4.488, 6.764, 2.034], [8.151, 3.618, 4.247], [6.297, 9.214, 14.387], [5.795, 5.232, 7.404], [11.656, 0.328, 2.387], [3.224, 14.292, 8.748], [13.649, 0.192, 12.839], [5.576, 14.208, 8.707], [1.533, 8.467, 0.2], [6.363, 10.657, 8.553], [3.445, 5.531, 7.916], [3.613, 1.417, 5.375], [7.583, 7.85, 10.423], [12.442, 4.95, 10.141], [14.374, 3.768, 12.753], [6.088, 2.969, 7.835], [9.652, 4.988, 12.819], [3.918, 11.682, 12.365], [7.64, 13.236, 1.752], [7.098, 6.961, 4.949], [9.366, 3.291, 9.539], [12.884, 2.844, 11.124], [2.468, 1.928, 8.379], [2.476, 8.597, 5.808], [10.983, 1.936, 13.515], [12.045, 4.795, 0.682], [11.482, 7.9, 13.083], [9.714, 0.511, 11.998], [6.023, 5.877, 13.188], [1.94, 4.211, 3.18], [9.804, 13.25, 5.437], [13.937, 9.206, 0.752], [0.615, 11.508, 12.721], [9.347, 0.702, 6.524], [10.611, 11.707, 8.931], [7.09, 3.089, 9.965], [1.911, 12.486, 1.239], [5.831, 2.305, 13.27], [13.423, 14.221, 9.167], [7.64, 12.202, 5.389], [0.035, 13.501, 7.256], [11.4, 11.534, 14.07], [6.499, 0.731, 2.021], [14.275, 5.861, 5.168], [6.392, 4.141, 0.144], [8.347, 8.663, 3.936], [5.825, 8.392, 9.047], [13.335, 0.009, 5.589], [1.285, 6.105, 0.096], [6.154, 12.146, 11.856], [3.438, 4.399, 11.108], [3.303, 9.976, 10.79], [6.249, 14.323, 10.958], [12.399, 3.798, 2.783], [2.249, 6.337, 11.482], [12.014, 5.439, 4.393], [9.27, 6.881, 9.038], [10.858, 10.797, 3.114], [14.524, 8.743, 10.462], [1.217, 13.766, 12.432], [6.212, 11.562, 2.672], [2.058, 2.371, 14.029], [10.296, 1.1, 9.853], [8.6, 5.408, 5.831], [8.869, 6.676, 1.184], [0.623, 14.255, 2.031], [1.787, 2.739, 10.469], [10.961, 10.051, 12.302], [12.499, 12.322, 10.199]]}}, "run_times": ["melt and quench on a learned NEP in LAMMPS, and an anneal on PET-MAD-S 1.6, 6 runs (100 atoms): 1,064 to 1,419 s each on 4 vCPUs (AMD EPYC, Intel Xeon).", "r²SCAN+rVV10 relaxation in VASP, 6 runs (100 atoms): 663 to 2,083 s each on 16 vCPUs (AMD EPYC, Intel Xeon).", "r²SCAN response to a field in VASP, 4 runs (100 atoms): 1,435 to 2,652 s each on 16 vCPUs (AMD EPYC).", "r²SCAN+rVV10 force constants in VASP, 4 runs (100 atoms): 408 to 876 s each on 16 vCPUs (AMD EPYC, Intel Xeon).", "r²SCAN+rVV10 elastic constants in VASP, 6 runs (100 atoms): 804 to 1,569 s each on 16 vCPUs (AMD EPYC, Intel Xeon).", "HSE06 levels in VASP, 4 runs (100 atoms): 183 to 246 s each on 16 vCPUs (AMD EPYC, Intel Xeon).", "r²SCAN optical spectrum in VASP, 4 runs (100 atoms): 616 to 872 s each on 16 vCPUs (AMD EPYC)."]}